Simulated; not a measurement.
{"formula": "IrSb3", "space_group": "Im-3", "property": "sound speeds, the Debye temperature, and rough estimates of the thermal conductivity", "method": {"name": "Christoffel's equation for sound, starting from the crystal as relaxed in BEEF-vdW", "program": "VASP 6.6.1", "run_in": "BEEF-vdW", "by_quantity": ["Debye temperature, longitudinal speed of sound, transverse speed of sound: BEEF-vdW, from the elastic constants"], "in_general": "The elastic constants, from strained cells in the ground state's own method, give the speeds and the Debye temperature. Cahill's model gives the conductivity of a glass, and Slack's formula a rough one for the crystal, with no scattering calculated and the anharmonicity guessed from Poisson's ratio. In our test on 51 measured crystals, with r²SCAN's elastic constants, Slack's was typically off by a factor of 2.6, either way. The ground state's own program gives the stresses. Our own scripts fit the elastic constants to them, and apply the published formulas."}, "values": {"longitudinal_sound_speed_of_a_polycrystal_in_km/s": 4.33, "shear_sound_speed_of_a_polycrystal_in_km/s": 2.54, "Debye_mean_of_the_sound_speeds_in_km/s": 2.81, "highest_sound_speed_in_any_direction_in_km/s": 4.52, "lowest_sound_speed_in_any_direction_in_km/s": 2.39, "acoustic_impedance_of_a_polycrystal_in_MRayl": 37.9, "Debye_temperature_from_the_elastic_constants_in_K": 280, "least_lattice_thermal_conductivity_at_300_K_by_Cahill's_model_in_W/(m_K)": 0.56, "lattice_thermal_conductivity_at_300_K_by_Slack's_formula_in_W/(m_K)": null}, "structure": {"cell": {"a": 9.457}, "sites": [["Ir", "8c", 0.25, 0.25, 0.25], ["Sb", "24g", 0, 0.1536, 0.3401]], "relaxed_in": "BEEF-vdW", "starting_structure": "a measured one from the Crystallography Open Database"}, "notes_on_the_results": {"notes": ["Sound, from the elastic constants by VASP's BEEF-vdW: in a polycrystal 4.33 km/s lengthwise and 2.54 in shear, from a bulk modulus of 88.9 GPa, a shear modulus of 56.3 GPa and a density of 8.76 g/cm³. Its acoustic impedance is 37.9 MRayl.", "The three waves' speeds in km/s are 4.52, 2.39 and 2.39 along a. Over all directions they range from 2.39 to 4.52.", "Debye temperature: 280 K, from a mean speed of 2.81 km/s, which is over the single crystal's directions and weights the slowest waves most.", "Cahill's model gives 0.56 W/(m K) at 300 K for the conductivity that its lattice would have as a glass, which is roughly the least that it could have.", "In BEEF-vdW it is a metal, whose electrons carry and scatter heat, so Slack's estimate is left out."]}, "run_times": {"this_calculation": ["The learned potential PET-OMat, finite-difference Hessian to precondition DFT's relaxation, 2 runs (16 atoms): 12 s each on 4 vCPUs (AMD EPYC).", "VASP, BEEF-vdW relaxation in a fixed cell for the elastic constants, 2 runs (16 atoms, 7×7×7 k-mesh): 44 min (3 steps) and 48 min (5 steps) on 32 vCPUs.", "Together these used 49 vCPU-hours."]}}